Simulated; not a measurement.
{"formula": "LaCuTa2O7Cl", "space_group": "P4/mmm", "property": "electric field gradients and quadrupole couplings", "method": {"name": "r²SCAN", "program": "dft", "known_error": "In our tests on 74 crystals, none a known magnet or with a U, 83 quadrupole couplings lay typically 10% from the measured ones, but small ones can be far off, and in four salts with nearly degenerate d orbitals Fe's Mössbauer splittings were mostly 1.6 to 3 times too large."}, "notes": ["The gradients are for atoms at rest. Vzz is the tensor's principal value of largest size. A coupling is the size of eQVzz/h, for the isotope's tabulated quadrupole moment Q (Stone, IAEA, INDC(NDS)-0833, 2021). A site's number counts its element's sites in the structure's order.", "Spin–orbit coupling is left out, which can move the gradients at and beside Ta. In our tests it moved some heavy elements' by next to nothing, and Bi's in Bi₂Se₃ by over half.", "The gradients are those of the magnetic state, whose order, uneven filling of the orbitals or slight distortion can give a site a gradient or an asymmetry that the structure's symmetry forbids. Where it makes a site's atoms differ, the largest is given. An NQR line leaves out the hyperfine field of that order, which would split it.", "The remaining notes are on the crystal's structure and ground state.", "r²SCAN can choose the wrong magnetic order, or give one to a crystal that really has none."], "caution": "Some of these results are doubtful; see the notes after them.", "values": {"sites": {"La": {"Vzz_1e21_V_per_m2": 3.06, "asymmetry": 0.0, "isotope": "139La", "quadrupole_coupling_size_MHz": 15.3, "highest_NQR_line_MHz": 3.27}, "Cu": {"Vzz_1e21_V_per_m2": 9.93, "asymmetry": 0.03, "Vzz_axis": "along c (towards a neighbouring O)", "isotope": "63Cu", "quadrupole_coupling_size_MHz": 52.8, "highest_NQR_line_MHz": 26.4}, "Ta": {"Vzz_1e21_V_per_m2": -7.19, "asymmetry": 0.0, "isotope": "181Ta", "quadrupole_coupling_size_MHz": 551, "highest_NQR_line_MHz": 118}, "O1": {"Vzz_1e21_V_per_m2": 1.68, "asymmetry": 0.0, "isotope": "17O", "quadrupole_coupling_size_MHz": 1.04, "highest_NQR_line_MHz": 0.312}, "O2": {"Vzz_1e21_V_per_m2": 2.8, "asymmetry": 0.0, "isotope": "17O", "quadrupole_coupling_size_MHz": 1.73, "highest_NQR_line_MHz": 0.52}, "O3": {"Vzz_1e21_V_per_m2": -2.8, "asymmetry": 0.89, "isotope": "17O", "quadrupole_coupling_size_MHz": 1.73, "highest_NQR_line_MHz": 0.467}, "Cl": {"Vzz_1e21_V_per_m2": -13.4, "asymmetry": 0.03, "isotope": "35Cl", "quadrupole_coupling_size_MHz": 26.5, "highest_NQR_line_MHz": 13.3}}}, "structure": {"cell": {"a": 3.868, "c": 11.745}, "sites": [["La", "1a", 0, 0, 0], ["Cu", "1d", 0.5, 0.5, 0.5], ["Ta", "2h", 0.5, 0.5, 0.1929], ["O", "1c", 0.5, 0.5, 0], ["O", "2h", 0.5, 0.5, 0.3446], ["O", "4i", 0, 0.5, 0.1558], ["Cl", "1b", 0, 0, 0.5]], "relaxed_in": "r²SCAN", "starting_structure": "a calculated one from the Materials Project"}, "ground_state": {"method": "r²SCAN", "program": "dft", "energy_above_hull_meV_per_atom": 56, "magnetic_order": "antiferromagnetic"}, "notes_on_the_results": {"notes": ["By Löwdin's projections, Cu's d orbitals hold 9.28 electrons, and dxy + dx²−y² − (dxz + dyz)/2 − dz² is +0.66, with z along the axis of Vzz. These counts move charge from anions to cations, so they compare only between sites with like neighbours, and to about 0.03 electron. A positive imbalance makes Vzz more positive, but uneven p orbitals, which aren't counted, often outweigh it.", "Where the asymmetry is near 1, Vzz's sign and axis say little.", "The remaining notes are on the crystal's structure and ground state.", "Without a U, the gap in r²SCAN of a compound with moments on an open d shell can be several times too narrow."]}, "run_times": {"this_property": ["r²SCAN single point with electric field gradients (24 atoms, 400 k-points, spin-polarised): 52 s on 16 vCPUs (Intel Xeon).", "r²SCAN single point (24 atoms, 400 k-points, spin-polarised): 79 s on 16 vCPUs (Intel Xeon).", "Together these used 35 vCPU-minutes."]}}